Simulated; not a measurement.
{"formula": "AuScS2", "space_group": "P2/c", "property": "orbital make-up of the electronic states", "method": {"name": "r²SCAN, with Löwdin's projections of the states", "program": "our DFT code", "known_error": "In our tests on 61 crystals, our DFT code and VASP agreed within 0.05 eV on a centre and 1 point on a share nine times in ten, but another choice of orbitals often changes a share by 10 to 60% of itself, and typically moves a centre by 0.1 eV, or by 0.3 for an early metal's d and 0.7 for a metal's p."}, "notes": ["Our DFT code projects the states on free atoms' orbitals, made orthogonal by Löwdin's method, and our own script averages over energy, so counts and shares are approximate.", "A shell's centre is the mean energy of the middle 80% of its filled states, over all its element's atoms, and its marks are the means around their 10% and 90% points. Its count includes its share of the bonds, so a formally empty shell has one too.", "Energies are from the valence-band top, and states are counted down to −12 eV, or −17 for Sc 3d and S 3p. A shell may have gaps between its marks, so its centre is a mean and needn't be a level. Weight in a distant band can pull a mark far out, and the centre too.", "The shares of the highest filled and the lowest empty state are means over any states that are degenerate with them. Those within 0.3 eV can differ, since a flatter band nearby can outweigh that state.", "The rest of the states lies in shells that aren't named, such as most elements' outer s, or in no orbital, as between the atoms. Most metals' empty p shells aren't projected on, so their neighbours' counts and shares take in part of that weight.", "The d shell of Sc is wide enough to take in part of the neighbours' states, so its weight in the filled states can be too high.", "These states are calculated without spin–orbit coupling, which would split Au 5d.", "The remaining notes are on the crystal's structure and ground state.", "The gap in r²SCAN is typically 20 to 30% too narrow, by our tests."], "structure": {"cell": {"a": 7.023, "b": 3.821, "c": 6.576, "beta": 100.47}, "sites": [["Au", "2a", 0, 0, 0], ["Sc", "2f", 0.5, 0.2351, 0.25], ["S", "4g", 0.3027, 0.2557, 0.5443]], "relaxed_in": "r²SCAN", "starting_structure": "a calculated one from the Alexandria database"}, "values": {"filled_shells": {"Au 5d": {"electrons_per_atom": 9.6, "centre_eV": -2.86, "lower_mark_eV": -4.7, "upper_mark_eV": -1.3}, "Sc 3d": {"electrons_per_atom": 1.6, "centre_eV": null, "lower_mark_eV": null, "upper_mark_eV": -1.2}, "S 3p": {"electrons_per_atom": 4.8, "centre_eV": -2.96, "lower_mark_eV": -5.3, "upper_mark_eV": -1.0}}, "shares_within_0.3_eV_of_the_valence_band_top_percent": {"Au 5d": 41, "S 3p": 38, "Sc 3d": 4, "the rest": 18}, "shares_within_0.3_eV_of_the_conduction_band_bottom_percent": {"Sc 3d": 70, "S 3p": 6, "Au 5d": 1, "the rest": 23}, "shares_of_the_highest_filled_state_percent": {"S 3p": 62, "Au 5d": 27, "the rest": 11}, "shares_of_the_lowest_empty_state_percent": {"Sc 3d": 70, "S 3p": 4, "Au 5d": 1, "the rest": 25}}, "ground_state": {"method": "r²SCAN", "program": "our DFT code", "energy_above_hull_meV_per_atom": 47, "magnetic_order": "none"}, "notes_on_the_results": {"notes": ["Part of Sc 3d lies far down, among the s bands, which pull its lower mark down to −9.8 eV, and can pull its centre too, which comes out at −3.16 eV, so neither is given as a value."]}, "run_times": {"this_property": ["Our DFT code, r²SCAN single point with density of states (8 atoms, 112 k-points, 1,080-point k-mesh for the density of states): 23 s on 16 vCPUs (Intel Xeon)."]}}